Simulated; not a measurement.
{"film": "amorphous In–Ga–Zn oxide (In:Ga:Zn = 2:3:1)", "defect": "an oxygen vacancy", "method": "Plane-wave PAW DFT in VASP 6.6.1, with the potentials In_d, Ga_d_GW, Zn, O and H, at 450 eV, in a periodic amorphous cell of about 72 metal atoms, made self-consistent at the one k-point (¼, ¼, ¼). Each run begins with a rough one in PBEsol, which in a charged cell gives a BRMIX warning, as it starts from neutral atoms. Every run is a single point at a structure that r²SCAN relaxed in our DFT code, in a cell that a learned potential had quenched. A defect's structure is a minimum from a search about one site. It needn't be the lowest there, nor its charge the stable one. The cell has one defect for about 100 O, and a uniform background cancels any charge. Its O are matched to the perfect film's by the least movement, which also names any vacant site, and a distance from the defect is from the nearest of that site and its H. r²SCAN and LAK are meta-GGAs, and HSE06 is a screened hybrid. A shift is a core electron's binding energy, as XPS sees it, less its element's mean in the perfect cell. An initial-state shift has no hole, and is that of the depth of r²SCAN's 1s level, for the metals too. A shift with the hole comes from the cost in total energy of taking an electron from one atom's O 1s, In 3d, Ga 2p or Zn 2p shell and out of the cell, while the valence electrons relax, without spin, and the atoms and the other core electrons are held. That cost less the 1s level's depth is set against its mean over eight O, or two atoms of that metal, drawn at random from the perfect cell, and the difference is added to the initial-state shift. A defect's cell is aligned with the perfect one on the levels of the half of the atoms that lie furthest from the defect. The atoms described are any hydroxyl's O, the nearest metal to any H on metal and, where electrons are trapped, the nearby metal or pair of metals whose spheres gain most s electrons in r²SCAN. Beside an H, those must also match the metals that hold the electrons in our DFT code. If that leaves no O or no metal, the most changed one is added, which is that within 4 Å whose 1s level the defect moves most, up or down. In, Ga and Zn count as bonded to O within 2.65, 2.35 and 2.5 Å, and to H within 2.45, 2.2 and 2.25, and H to O within 1.3.", "film's_making": "The film is modelled by 8 cubic, periodic and stoichiometric cells of 174 atoms, with no surface and no hydrogen of their own. A learned potential cooled each from a melt, at 10 K/ps from 1,900 to 700 K, at no pressure. r²SCAN relaxed the cells to zero pressure, though a cube keeps a shear stress of about 1 GPa, and aged them: it put a vacancy (neutral, and +2) or a proton at each O, or a hydride beside each metal atom, relaxed, undid that and relaxed again, and kept any form that was over 0.04 eV lower with no O–O or metal–metal bond. A wider search can still find lower ones. A sputtered or ALD film isn't made so, and its structure may differ.", "known_errors": "An initial-state shift can have the wrong sign beside a defect: in our first 450 or so defects, r²SCAN's hole added 0.4 to 1.0 eV at a hydroxyl, and took 0.3 to 1.0 eV from a metal with trapped electrons, 0.2 ± 0.1 from a hydride's metal and 0.1 ± 0.2 from an O beside a vacancy. Beside a charged defect that was alone, with no free carriers, the shifts would be roughly 0.2 eV higher for each positive charge and lower for each negative one, which can be 100% of them, and that isn't added. The few drawn atoms leave the zero of the shifts with a hole unsure by about 0.04 eV, or 8% of a shift of 0.5 eV. In five defects' cells, a cutoff of 600 eV or four k-points moved r²SCAN's shifts by at most 0.01 eV, or 2% of their mean size. Between gases, such shifts were within about 5% of those of PySCF with all electrons, though each metal had only two or three gases. No larger cell was tried, and no second code has repeated a film.", "lab_check": "Against hydroxyls' measured O 1s shifts in eight crystalline hydroxides and oxyhydroxides, r²SCAN's were 14% (0.16 eV) off on average, mostly too small, which passes our bar of 25%. LAK's and HSE06's were 12% off. In amorphous InGaZnO₄, ZnGa₂O₄ and ZnAl₂O₄, seven separations of O 1s from a metal's line, less the same in that metal's own oxide, were 92% (0.23 eV) off in r²SCAN, which misses that bar, though the sources themselves scatter by 0.1 to 0.3 eV. The shifts of metal–metal bonds in GaSe and InSe had the right sign and were 33% too small, but are too few for a test. No shift at a vacancy or a hydride was checked.", "series": "XPS shifts: oxygen vacancies in amorphous In–Ga–Zn oxide (In:Ga:Zn = 2:3:1)", "cell": {"name": "cell 2, site 117", "atoms_with_no_defect": "In24 Ga36 Zn12 O102", "side_Å": 12.98, "film's_density_g/cm³": 5.81}, "charge": "+2", "metals_about_the_vacant_site_in_the_perfect_film": "Ga2Zn", "atoms_within_4_Å_of_the_defect_or_described_below,_by_their_numbers_in_this_cell,_xyz_in_Å": "the vacant site: 0.00 0.00 0.00; Zn 68: 1.38 0.89 -0.02; O 151: 0.25 1.25 1.48; O 168: 1.18 0.00 -2.08; Ga 41: -1.12 0.25 2.15; O 92: -1.46 -1.46 1.55; Ga 55: 0.15 -1.50 -2.28; O 108: 2.70 -0.84 0.29; O 136: 0.54 -2.81 -1.10; O 140: 1.60 2.27 -1.42; O 135: -2.95 1.08 -0.94; O 105: 0.91 -0.80 3.06; O 129: -2.57 1.34 1.72; O 114: -1.44 -0.94 -2.95; Zn 62: 2.19 -1.80 1.98; Ga 28: 0.63 1.58 -3.06; Ga 29: -2.91 -0.38 -2.02; O 124: 2.98 1.53 1.42; In 0: 1.73 1.25 3.05; O 102: -1.17 2.04 -3.01; In 18: 2.66 -2.62 -1.06", "about_this_form": ["The perfect film here is a lower form of the cell, to which the search for this defect led, though the drawn atoms are the first form's."], "atoms": [{"line": "O 1s of atom 168", "is": "the most changed O within 4 Å", "neighbours_(and_how_many_O_each_metal_has)": "Ga at 1.83 Å (4 O), Ga at 1.94 Å (5 O), Zn at 2.25 Å (5 O), In at 2.38 Å (6 O)", "from_the_defect_Å": 2.39, "in_the_perfect_film": "Ga at 1.85 Å (4 O), Ga at 1.88 Å (5 O), In at 2.14 Å (5 O)", "moved_from_there_Å": 0.56, "initial-state_shift_in_r²SCAN_eV": 0.1, "of_which_the_change_from_the_perfect_film_eV": 0.69, "shift_with_the_hole_eV": {"r²SCAN": 0.12, "LAK": 0.1, "HSE06": 0.12}}, {"line": "Ga 2p of atom 55", "is": "the most changed metal within 4 Å", "neighbours": "O at 1.81, 1.81, 1.83 and 1.94 Å; nearest metal Zn at 2.79 Å", "from_the_defect_Å": 2.73, "in_the_perfect_film": "O at 1.84, 1.85, 1.85 and 1.87 Å; nearest metal Zn at 3.06 Å", "moved_from_there_Å": 0.89, "initial-state_shift_in_r²SCAN_eV": 0.19, "of_which_the_change_from_the_perfect_film_eV": 0.65, "shift_with_the_hole_eV": {"r²SCAN": 0.24, "LAK": 0.18, "HSE06": 0.23}}], "other_atoms_within_4_Å": {"columns": "the atom (and its neighbours), its distance from the defect in Å, its initial-state shift in r²SCAN, and the change in that from the perfect film, in eV", "rows": ["Zn 68 (5 O, was 4 O) 1.64 -0.05 0.14", "O 151 (InGaZn, was InGa2Zn) 1.95 -0.63 -0.45", "Ga 41 (4 O, was 5 O) 2.44 -0.34 -0.23", "O 92 (InGa2) 2.58 -0.08 0.36", "O 108 (InGaZn2, was InGaZn) 2.85 0.01 0.41", "O 136 (InGa2) 3.06 0.04 0.54", "O 140 (InGa2Zn, was Ga2Zn) 3.12 -0.21 -0.23", "O 135 (InGa2) 3.28 -0.52 -0.15", "O 105 (InGaZn, was InGa2Zn) 3.30 -0.17 -0.49", "O 129 (InGa2) 3.37 -0.72 0.00", "O 114 (Ga2Zn) 3.41 0.23 0.38", "Zn 62 (4 O) 3.45 0.11 0.00", "Ga 28 (5 O) 3.50 0.09 0.10", "Ga 29 (4 O) 3.57 -0.12 0.00", "O 124 (InGaZn2) 3.64 -0.38 -0.39", "In 0 (6 O) 3.72 0.08 0.14", "O 102 (InGaZn) 3.82 -0.47 -0.08", "In 18 (6 O) 3.88 0.17 0.34"]}, "initial-state_shifts_in_r²SCAN_of_the_cell's_101_O": {"mean_change_from_the_perfect_film_of_the_12_within_4_Å_eV": 0.05, "greatest_eV": {"here": 0.93, "at_the_same_sites_in_the_perfect_film": 0.75}, "number_over_+0.8_eV": {"here": 1, "at_the_same_sites_in_the_perfect_film": 0}}, "rough_addition_to_the_shifts_beside_the_defect_if_it_were_alone,_with_no_background_or_free_carriers,_as_a_point_charge_in_the_film's_calculated_static_permittivity_eV": 0.4, "mean_seconds_for_one_hole_on_16_vCPUs,_with_the_last_two_starting_from_r²SCAN's_orbitals": {"the start in PBEsol": 280, "r²SCAN": 480, "LAK": 631, "HSE06": 3368}, "run_times": ["r²SCAN ground state, with core levels and field gradients, in VASP, 2 runs (173 to 174 atoms): 603 to 848 s each on 16 vCPUs (AMD EPYC, Intel Xeon).", "single points with a core hole in r²SCAN, then LAK, then HSE06, in VASP, 2 runs (173 atoms): 3,811 to 5,709 s each on 16 vCPUs (AMD EPYC).", "LAK ground state, with core levels and field gradients, in VASP (173 atoms): 557 s on 16 vCPUs (AMD EPYC).", "HSE06 ground state, with core levels and field gradients, in VASP (173 atoms): 3,493 s on 16 vCPUs (AMD EPYC)."]}